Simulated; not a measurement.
{"material": "amorphous Mg₀.₅Nd₀.₅O₀.₉₁N₀.₂₃ on GaSb", "family": "amorphous insulators on silicon, germanium and other cubic channels", "design": {"channel": "GaSb", "host": "Mg", "guest": "Nd", "share": 0.5, "nitrogen": 0.2}, "what": "one cell of amorphous Mg₀.₅Nd₀.₅O₀.₉₁N₀.₂₃", "formula": "Mg26Nd26N12O47", "method": "Quenched from the melt with the learned potential PET-MAD, which also gave the vibrations, and relaxed with its cell in r²SCAN (our DFT code). The gap with vibrations is from one snapshot, so its difference from the gap at rest is noisy. A gap is at Γ. It passes over one filled level for every 20 anions, and up to as many empty ones that are spread over fewer than ten atoms. The optical permittivity is from r²SCAN in VASP.", "check_against_measurements": {"summary": "This method failed its check, against internal photoemission from one group on 12 channels and photoemission from seven groups on silicon. Between channels, a change in the insulator's conduction edge over the channel's valence edge was 0.68 eV off (root mean square), where 0.5 was allowed and predicting no change gives 0.70. A change of insulator was 0.69 eV off for electrons, against 0.64, and 0.87 for holes, against 0.92. Without silica, both were about twice as far off as predicting no change. Against internal photoemission, the conduction edges of insulators other than silica lay 0.5 eV too low on silicon, on average, and 0.5 eV too high on germanium. Barriers for holes were 0.7 eV too high on average, and Al₂O₃'s and HfO₂'s on silicon 0.9 to 2.3 eV too high. Nine of the alloy channels weren't compared, SiGe among them. The channel's gap, which the barrier for electrons subtracts, is unchecked, as are the density, the permittivity and the bonds.", "properties": {}}, "known_limit": "Where our DFT code holds a lanthanide's 4f shell in the core, it uses pslibrary's PAW files with an added f projector. That projector was set by agreement with VASP, so a repeat in VASP isn't wholly independent.", "caveats": ["The learned potential treated Nd as La. DFT has Nd with its 4f shell in the core, so the edges leave out any 4f levels.", "By our own rule, a cell is partly crystallised if its cations' strongest Bragg peak is over half a perfect crystal's. Glassy ones have 0.15 to 0.4 of it, and some lie between.", "The hybrid's gaps of these glasses can miss those of real films by about 2 eV either way. Silica's is 9.9 eV against a measured 8.9 (Afanas'ev and Stesmans, 2000)."], "quench_ps": 13.8, "partly_crystallised": false, "density_g_cm3": 5.237, "optical_permittivity_zz": 4.3, "gap_ev": {"r2scan": 2.367, "hse06": 3.054, "dielectric_dependent_pbe0": 3.637, "dielectric_dependent_pbe0_with_vibrations": 3.41}, "cations": {"Mg": {"anions_around": 4.154, "median_bond_angstrom": 2.014}, "Nd": {"anions_around": 5.769, "median_bond_angstrom": 2.412}}, "largest_force_left_ev_angstrom": 0.055, "structure_from_learned_potential": {"lattice_angstrom": [[12.111, 0.0, 0.0], [0.0, 12.111, 0.0], [0.0, 0.0, 12.111]], "sites_fractional": [["Nd", 0.5802, 0.2578, 0.9984], ["O", 0.135, 0.5702, 0.9947], ["Nd", 0.0341, 0.6492, 0.1659], ["Mg", 0.825, 0.3643, 0.0852], ["Mg", 0.1014, 0.9799, 0.8462], ["Nd", 0.7054, 0.6231, 0.1226], ["O", 0.2328, 0.3243, 0.7625], ["Mg", 0.5219, 0.7967, 0.1591], ["Mg", 0.0692, 0.7009, 0.9138], ["O", 0.3722, 0.8434, 0.1044], ["Mg", 0.83, 0.7254, 0.3872], ["O", 0.4216, 0.9319, 0.852], ["Nd", 0.4928, 0.1617, 0.507], ["Mg", 0.8117, 0.0383, 0.4396], ["Mg", 0.2305, 0.2403, 0.6177], ["Mg", 0.6695, 0.3664, 0.6249], ["O", 0.9521, 0.4574, 0.1119], ["Nd", 0.5285, 0.9867, 0.01], ["Mg", 0.1837, 0.7647, 0.6543], ["O", 0.8715, 0.9517, 0.0533], ["O", 0.1702, 0.2452, 0.3393], ["O", 0.3332, 0.1242, 0.6617], ["N", 0.1822, 0.3022, 0.038], ["Mg", 0.9314, 0.6658, 0.6185], ["O", 0.7094, 0.3733, 0.4611], ["O", 0.6619, 0.0874, 0.9069], ["Mg", 0.0747, 0.1344, 0.4362], ["O", 0.5662, 0.7341, 0.7305], ["O", 0.4859, 0.4076, 0.9194], ["N", 0.6542, 0.8245, 0.0511], ["O", 0.8459, 0.0702, 0.5928], ["O", 0.8722, 0.2232, 0.1367], ["N", 0.5553, 0.6563, 0.2405], ["Nd", 0.1353, 0.4885, 0.724], ["Nd", 0.3549, 0.3316, 0.3115], ["Nd", 0.743, 0.9444, 0.2026], ["O", 0.3994, 0.0283, 0.3836], ["Nd", 0.7973, 0.8043, 0.9173], ["N", 0.5516, 0.9884, 0.6053], ["O", 0.3459, 0.3064, 0.5217], ["Mg", 0.1192, 0.3594, 0.4462], ["O", 0.9542, 0.5229, 0.684], ["Nd", 0.5815, 0.8831, 0.4399], ["N", 0.3449, 0.7997, 0.6165], ["Nd", 0.5493, 0.5842, 0.8412], ["Mg", 0.3456, 0.073, 0.8123], ["Nd", 0.3115, 0.4662, 0.0007], ["O", 0.3325, 0.4687, 0.1785], ["Nd", 0.8431, 0.1184, 0.9706], ["O", 0.2046, 0.0977, 0.8919], ["Mg", 0.8857, 0.4816, 0.2616], ["O", 0.9312, 0.1103, 0.3491], ["O", 0.4171, 0.5186, 0.6757], ["Mg", 0.1494, 0.2526, 0.8813], ["O", 0.8131, 0.3182, 0.6869], ["O", 0.1235, 0.8535, 0.9569], ["Nd", 0.427, 0.3227, 0.7496], ["O", 0.7529, 0.3236, 0.9501], ["Nd", 0.2776, 0.9768, 0.2376], ["N", 0.5744, 0.2425, 0.6636], ["O", 0.3967, 0.6336, 0.9524], ["N", 0.1398, 0.9705, 0.4063], ["O", 0.0252, 0.8337, 0.2295], ["Mg", 0.6986, 0.6756, 0.6332], ["N", 0.939, 0.0292, 0.8132], ["O", 0.5219, 0.249, 0.3102], ["O", 0.1002, 0.0418, 0.1569], ["Nd", 0.8811, 0.4315, 0.5244], ["O", 0.1683, 0.6753, 0.3207], ["Mg", 0.0265, 0.9069, 0.0783], ["Mg", 0.4809, 0.8721, 0.7065], ["Mg", 0.5142, 0.0914, 0.2556], ["Nd", 0.3579, 0.629, 0.2679], ["N", 0.073, 0.2468, 0.5628], ["O", 0.7252, 0.6036, 0.9277], ["Mg", 0.3466, 0.4675, 0.5372], ["Nd", 0.2829, 0.9688, 0.5512], ["O", 0.9381, 0.718, 0.0059], ["Mg", 0.0141, 0.9842, 0.2899], ["O", 0.8534, 0.6416, 0.2507], ["Mg", 0.1013, 0.8076, 0.3877], ["O", 0.5839, 0.6938, 0.5115], ["O", 0.1844, 0.4869, 0.5372], ["O", 0.1444, 0.6723, 0.7769], ["Mg", 0.1037, 0.5861, 0.4392], ["Nd", 0.8265, 0.4615, 0.8243], ["O", 0.6857, 0.5148, 0.6971], ["Mg", 0.2929, 0.1667, 0.0208], ["O", 0.5519, 0.9328, 0.2373], ["N", 0.7801, 0.8802, 0.3874], ["Nd", 0.7199, 0.2457, 0.2984], ["O", 0.8389, 0.7627, 0.7096], ["O", 0.0134, 0.3506, 0.8578], ["Nd", 0.9456, 0.917, 0.6472], ["O", 0.3852, 0.104, 0.1403], ["Nd", 0.3089, 0.7918, 0.9276], ["O", 0.1323, 0.9178, 0.6948], ["Nd", 0.6049, 0.5435, 0.3958], ["O", 0.64, 0.1258, 0.1387], ["Mg", 0.4535, 0.6716, 0.612], ["Nd", 0.9572, 0.202, 0.7033], ["Mg", 0.0605, 0.4231, 0.0006], ["O", 0.0575, 0.7255, 0.5312], ["O", 0.6632, 0.0887, 0.3878], ["O", 0.7368, 0.4295, 0.2063], ["Nd", 0.0588, 0.2325, 0.1862], ["O", 0.4263, 0.1751, 0.9135], ["N", 0.001, 0.4605, 0.377], ["N", 0.4172, 0.507, 0.3956], ["O", 0.8158, 0.623, 0.5113], ["Nd", 0.6786, 0.0887, 0.7072]]}, "structure_after_r2scan": {"lattice_angstrom": [[11.743, 0.178, 0.119], [0.178, 12.06, -0.423], [0.119, -0.423, 11.891]], "sites_fractional": [["Nd", 0.5838, 0.2523, 0.0093], ["O", 0.1408, 0.574, 0.987], ["Nd", 0.0142, 0.6559, 0.1551], ["Mg", 0.8234, 0.366, 0.0796], ["Mg", 0.1073, 0.9799, 0.8448], ["Nd", 0.6874, 0.6251, 0.1178], ["O", 0.2196, 0.3154, 0.7652], ["Mg", 0.4932, 0.7943, 0.1531], ["Mg", 0.0714, 0.6998, 0.9017], ["O", 0.359, 0.8807, 0.092], ["Mg", 0.8017, 0.7203, 0.4051], ["O", 0.4214, 0.9226, 0.8416], ["Nd", 0.4927, 0.1666, 0.5113], ["Mg", 0.8006, 0.0379, 0.4463], ["Mg", 0.2266, 0.2365, 0.6164], ["Mg", 0.6716, 0.3676, 0.6168], ["O", 0.9497, 0.461, 0.1134], ["Nd", 0.5234, 0.9825, 0.0141], ["Mg", 0.2016, 0.761, 0.6332], ["O", 0.8643, 0.9416, 0.0454], ["O", 0.1778, 0.2143, 0.3294], ["O", 0.3367, 0.1248, 0.6573], ["N", 0.193, 0.3193, 0.046], ["Mg", 0.948, 0.6618, 0.6273], ["O", 0.7293, 0.3719, 0.4557], ["O", 0.6627, 0.0753, 0.9057], ["Mg", 0.0592, 0.1396, 0.4341], ["O", 0.555, 0.7189, 0.712], ["O", 0.4807, 0.4058, 0.9451], ["N", 0.644, 0.8156, 0.0495], ["O", 0.8502, 0.0701, 0.5978], ["O", 0.8732, 0.2296, 0.1385], ["N", 0.5298, 0.6591, 0.2412], ["Nd", 0.1627, 0.4957, 0.7294], ["Nd", 0.3528, 0.3041, 0.2932], ["Nd", 0.7376, 0.9335, 0.1992], ["O", 0.39, 0.0428, 0.3882], ["Nd", 0.7917, 0.8001, 0.9127], ["N", 0.5621, 0.9898, 0.6052], ["O", 0.3229, 0.3042, 0.4981], ["Mg", 0.146, 0.3504, 0.448], ["O", 0.969, 0.5271, 0.7054], ["Nd", 0.5796, 0.8863, 0.4313], ["N", 0.3616, 0.7962, 0.5549], ["Nd", 0.5352, 0.5742, 0.8277], ["Mg", 0.3494, 0.0647, 0.8063], ["Nd", 0.3213, 0.4906, 0.0412], ["O", 0.3349, 0.4729, 0.2245], ["Nd", 0.8415, 0.1099, 0.9759], ["O", 0.2088, 0.0984, 0.8963], ["Mg", 0.8819, 0.4823, 0.2695], ["O", 0.907, 0.1212, 0.3516], ["O", 0.3801, 0.4866, 0.7165], ["Mg", 0.1451, 0.2508, 0.8903], ["O", 0.8171, 0.3177, 0.6814], ["O", 0.1183, 0.8532, 0.9473], ["Nd", 0.4168, 0.3092, 0.7812], ["O", 0.75, 0.3134, 0.9447], ["Nd", 0.2621, 0.0101, 0.2391], ["N", 0.5706, 0.2538, 0.6705], ["O", 0.4049, 0.6449, 0.9655], ["N", 0.1245, 0.9739, 0.405], ["O", 0.0158, 0.8406, 0.2152], ["Mg", 0.7116, 0.6695, 0.6341], ["N", 0.9451, 0.0344, 0.8145], ["O", 0.531, 0.258, 0.3226], ["O", 0.0861, 0.0553, 0.1554], ["Nd", 0.9044, 0.4161, 0.5313], ["O", 0.1452, 0.6667, 0.3094], ["Mg", 0.0277, 0.917, 0.0732], ["Mg", 0.4868, 0.8681, 0.6908], ["Mg", 0.5227, 0.0945, 0.2649], ["Nd", 0.3535, 0.6347, 0.3345], ["N", 0.0661, 0.2571, 0.5624], ["O", 0.707, 0.5894, 0.9254], ["Mg", 0.3546, 0.4572, 0.5528], ["Nd", 0.2777, 0.9712, 0.5362], ["O", 0.9283, 0.6987, 0.9855], ["Mg", 0.9977, 0.9923, 0.2845], ["O", 0.836, 0.6392, 0.2542], ["Mg", 0.0839, 0.8097, 0.3796], ["O", 0.6404, 0.701, 0.4864], ["O", 0.1858, 0.5001, 0.5353], ["O", 0.1782, 0.6845, 0.7725], ["Mg", 0.0866, 0.5782, 0.4282], ["Nd", 0.8265, 0.4578, 0.8258], ["O", 0.6909, 0.5163, 0.6907], ["Mg", 0.2974, 0.1765, 0.0236], ["O", 0.5419, 0.9326, 0.2353], ["N", 0.7846, 0.881, 0.3821], ["Nd", 0.7368, 0.2373, 0.2977], ["O", 0.84, 0.768, 0.7082], ["O", 0.9992, 0.3392, 0.873], ["Nd", 0.9518, 0.9166, 0.6448], ["O", 0.3857, 0.1379, 0.1562], ["Nd", 0.3077, 0.7952, 0.9194], ["O", 0.1491, 0.9188, 0.688], ["Nd", 0.625, 0.5276, 0.3776], ["O", 0.6468, 0.1157, 0.1392], ["Mg", 0.4814, 0.6715, 0.5656], ["Nd", 0.96, 0.2032, 0.7114], ["Mg", 0.0652, 0.4315, 0.9991], ["O", 0.0609, 0.7348, 0.5334], ["O", 0.6529, 0.0863, 0.3867], ["O", 0.7255, 0.4265, 0.2077], ["Nd", 0.0568, 0.2655, 0.193], ["O", 0.4336, 0.1654, 0.9166], ["N", 0.014, 0.4243, 0.3595], ["N", 0.453, 0.5372, 0.457], ["O", 0.8542, 0.6041, 0.5052], ["Nd", 0.6795, 0.0977, 0.7117]]}, "run_times": ["r²SCAN and HSE06 on the channel's crystal in our DFT code (8 atoms): 64 s on 16 vCPUs (AMD EPYC).", "melt, quench and vibrations of the glass with PET-MAD, 6 runs (111 atoms): 1,107 to 4,014 s each on 4 vCPUs (AMD EPYC, Intel Xeon).", "r²SCAN relaxation of the glass in our DFT code, 6 runs (111 atoms): 157 to 807 s each on 16 vCPUs (AMD EPYC, Intel Xeon).", "levels of the glass in our DFT code, once with HSE06 and twice with dielectric-dependent PBE0, 6 runs (111 atoms): 294 to 798 s each on 16 vCPUs (AMD EPYC, Intel Xeon).", "melt and quench of the insulator on the channel with PET-MAD, 10 runs (265 atoms): 499 to 1,721 s each on 16 vCPUs (AMD EPYC, Intel Xeon).", "r²SCAN relaxation of the stack in our DFT code, 10 runs (265 atoms): 516 to 1,469 s each on 16 vCPUs (AMD EPYC, Intel Xeon)."]}